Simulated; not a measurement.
{"formula": "MoNi6Al", "space_group": "P4/mmm", "property": "optical response and colour of a metal", "method": {"name": "r²SCAN", "program": "dft", "known_error": "In our tests on 21 metals, its reflectance near 633 nm missed the measured one by 4 percentage points in the median, but by 19 to 28 in copper, TiN and AuAl₂, and in an earlier test by 38 in VN."}, "notes": ["The spectrum is that of independent particles, without local fields or spin–orbit coupling. The free electrons' damping isn't calculated, but taken as 0.1 eV. The transitions between bands are smeared by 0.1 eV, and their lifetimes, which would smooth peaks and dips, are left out.", "A reflectance is a flat surface's at normal incidence, and the colour is that of its mirror reflection in daylight. They and ε are means over polarisations. The film is free-standing and has that mean ε, and the sunlight is AM1.5G. The sphere is far smaller than the wavelength, and a value for a range is a mean over photon energy.", "The lowest plasmon is taken as the first energy at which ε₁ rises through zero with an ε₂ under 2, or under 5 if that zero is sharp. The strongest peak of energy loss can lie far higher. Over 8 eV ε₁ often grazes zero, so the plasmon can be many eV wide, and another zero could have counted. Its energy hasn't been tested against measurement."], "structure": {"cell": {"a": 3.561, "c": 7.109}, "sites": [["Mo", "1a", 0, 0, 0], ["Ni", "1c", 0.5, 0.5, 0], ["Ni", "1d", 0.5, 0.5, 0.5], ["Ni", "4i", 0, 0.5, 0.2502], ["Al", "1b", 0, 0, 0.5]], "relaxed_in": "r²SCAN", "starting_structure": "a calculated one from the Alexandria database"}, "values": {"unscreened_plasma_energy_of_free_electrons_eV": 2.77, "least_unscreened_plasma_energy_over_polarisations_eV": 2.29, "polarisation_of_plasmon_and_onset": "across c", "lowest_plasmon_eV": 13.15, "interband_onset_eV": null, "reflectance_percent": {"450 nm": 65, "550 nm": 67, "633 nm": 68, "650 nm": 69}, "permittivity_at_633_nm": {"ε1": -9.9, "ε2": 37}, "interband_ε2": {"0.5 eV": 48, "0.75 eV": 62, "1 eV": 51, "1.25 eV": 49, "1.5 eV": 52, "2 eV": 35, "3 eV": 16, "5 eV": 6.8}, "plasmonic_quality_−ε1/ε2_at_633_nm": 0.27, "colour_CIELAB": {"L*": 85, "a*": 0, "b*": 2, "C*": 2}, "sunlight_absorbed_by_an_opaque_piece_percent": 34, "daylight_through_a_10_nm_film_percent": 12, "width_of_hyperbolic_range_eV": 0.0, "absorption_of_a_small_sphere_in_water_um2_per_um3": {"400 to 700 nm": 10, "700 to 1350 nm": 2.4}, "mean_interband_ε2_from_800_to_2500_nm": 53}, "ground_state": {"method": "r²SCAN", "program": "dft", "energy_above_hull_meV_per_atom": 24, "magnetic_order": "none"}, "notes_on_the_results": {"notes": ["The free electrons' plasma energy is 2.77 eV (3.0 across c and 2.3 along c). The plasmon is given for light polarised across c, where the crystal conducts best. That polarisation's ε₁ first rises through zero at 0.40 eV, but with an ε₂ of 70 that is too damped to count as a plasmon. The lowest zero that is sharp, or has little loss, is the plasmon at 13.15 eV.", "Up to 8 eV, the mean ε₂ of the transitions between bands has a local peak of 62 at 0.8 eV. For light polarised across c, the ε₂ of the transitions between bands is already over 1 at 0.3 eV, the lowest energy that is looked at, so no onset is given. A clear window, in which it stays under 1 just above the plasmon, is looked for only where the plasmon lies under 5 eV.", "At 633 nm, depending on the polarisation, it reflects 70% across c and 63% along c, a contrast of 8 points by the unrounded values.", "The absorption of a small sphere of it in water has no strong, clear peak between 0.5 and 5 eV, but rises to 79 μm² per μm³ by 5 eV. The sphere's plasmon needs ε₁ near −3.5 and a small ε₂.", "From 2.04 eV to 2.18 eV, ε₁ is negative for one polarisation and positive for another, and that is the widest of several such stretches. But to count as hyperbolic it has to be larger in size than ε₂ in both, and no such range is 0.05 eV wide. Within that stretch it comes nearest at 2.08 eV, where ε is −13 + 36i across c and 1.0 + 32i along c."]}, "run_times": {"this_property": ["r²SCAN single point with independent-particle optics (8 atoms, 648 k-points, 324-point k-mesh for the optics, 130 bands, k·p interpolation between the k-points): 76 s on 4 vCPUs (AMD EPYC)."]}}